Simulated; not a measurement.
{"fragment": "Hf(MeCp)2(NH3)", "formula": "HfC12H17N", "abbreviations": {"MeCp": "methylcyclopentadienyl, C6H7"}, "face": "HfN(100)", "about": "Part of a network of reactions for the thermal atomic layer deposition of HfN on itself. The slab was cut from the crystal at rev-vdW-DF2's lattice (a = 4.529 Å), and is 6.9 Å thick, with its lowest 50% of atoms held and Hf and N outermost. In rev-vdW-DF2 it had the lowest surface energy of 6 endings with the film's own formula, of 6 low-index faces that aren't polar, each in its smallest cell. In rev-vdW-DF2's tests of this slab with Cl, CO and an adatom, a finer k-mesh than the energies' moved an energy of adsorption by up to 0.02 eV (1.1%), a wider cell (where the site was the same) by 0.01 eV (0.6%), and more held layers by 0.07 eV (3.0%), where the percentages are of those energies' mean size. Its low work function can bring the program's warning of density in the vacuum, but 7.5 Å more vacuum moved the energies of NH₃, NH₂ and Br by at most 0.001 eV (0.1% of their binding). Vibrations are taken on a rigid slab, so by the reduced mass the stretch of a bond to one of its N, other than H's, can be a quarter or more too low.", "method": "Plane-wave PAW DFT. rev-vdW-DF2 made the structures and vibrations, from starts that learned potentials proposed, and r²SCAN+rVV10, optB88-vdW and RPBE are single points on those structures. optB88-vdW is close kin to rev-vdW-DF2, so their agreement shows little, and RPBE has no dispersion, so it binds large fragments too weakly. A star marks what is adsorbed. Each fragment is alone in its cell on a clean face, where a film that grows is crowded and rough. Energies are electronic, with no zero-point energy unless they say so. The slab is Hf60N60, with its lowest 60 atoms held, in a cell of 1.54 nm² by 27.5 Å, with a dipole correction. Its k-mesh is 2×2 shifted for structures and 3×3 shifted for energies, which are extrapolated from a Gaussian smearing of 0.2 eV. Each energy had a search for lower electronic states. rev-vdW-DF2's also tested for a magnet, and the other methods have spin only where it found one. Free molecules and solids were relaxed in rev-vdW-DF2 too, in cells and meshes of their own, and each method has one cutoff for them and the slab. Atoms count as bonded within 1.22 times the sum of their covalent radii plus 0.1 Å, and hollows of different stacking aren't told apart. Wavenumbers are with the slab held still, so by the reduced mass the stretch of a bond to one of its atoms is too low, by up to about half where that atom is much the lighter.", "search": "The learned potential PET-MAD relaxed 112 starts, which were made by docking it at random sites. It then tried 96 changes to the lowest. Another learned potential relaxed 144 more starts. DFT relaxed 4 of the proposed structures.", "known_errors": ["Against 9 binding energies of H, O and small molecules on Ru, Rh and Ir, derived from measurements, the mean absolute error was 0.33 eV (29% of the mean size) in rev-vdW-DF2, 0.49 (43%) in r²SCAN+rVV10, 0.33 (29%) in optB88-vdW and 0.29 (25%) in RPBE. In rev-vdW-DF2, all of them were too strong. RPBE's error is mostly that of NH₃ and two alkanes, which it binds too weakly or not at all. In rev-vdW-DF2, 7 differences between them of over 0.2 eV (0.61 on average) were 25% off, and 100% had the right sign. So rev-vdW-DF2 missed our pass mark (0.2 eV and 25%, with differences under 50% off and 85% right in sign). Trends between faces are barely tested. No measured case had a halogen, a precursor or a large ligand, or was on Mo or a compound.", "In all 26 whole reactions that were checked against tabulated enthalpies (of metal halides, carbonyls and RuO₄), all four methods put the way from the gaseous precursor to the film too far uphill, by a mean 1.6 to 1.9 eV a molecule (47% to 57% of the mean size). Their spread doesn't show this error, and how it's shared among the steps is unknown.", "A random 75 early fragments were searched again, about three times as hard and from another seed. In rev-vdW-DF2 that found a state over 0.1 eV lower (3% of a mean formation energy) in 6 of them, by at most 0.8 eV. The larger ones among them had had about 50 to 65 starts on PET-MAD, where later ones have 112."], "first_starts_that_became_something_else_on_PET-MAD": {"Hf(MeCp)2* + NH3*": 15, "HfH(cyclo[C(CH3)CHCCHCH])(MeCp)(NH3)*": 2, "Hf(CH2CHC(CH3)CHCHNH2)(MeCp)*": 1}, "formation_energy_eV": {"reaction": "Hf(solid) + 12 CH4(g) + NH3(g) → Hf(MeCp)2(NH3)* + 17 H2(g)", "r²SCAN+rVV10": 10.97, "optB88-vdW": 9.74, "RPBE": 14.48, "signs": "agree"}, "in_rev-vdW-DF2": {"bonded": "Hf to 4 Hf and 1 N; C to 1 Hf (×2); H to 1 Hf; C to 2 Hf", "bonds_to_the_slab_Å": {"Hf1–N(s)": [2.39], "Hf1–Hf(s)": [3.14, 3.36, 3.42, 3.53], "C13–Hf(s)": [2.59], "H14–Hf(s)": [2.34], "C22–Hf(s)": [2.33, 2.6], "C24–Hf(s)": [2.49]}, "own_bonds_Å": {"Hf1–C6": 2.45, "C2–C6": 1.5, "Hf1–C7": 2.57, "C6–C7": 1.42, "Hf1–C9": 2.52, "C7–C9": 1.4, "Hf1–C11": 2.38, "C9–C11": 1.45, "Hf1–C13": 2.37, "C6–C13": 1.45, "C11–C13": 1.49, "Hf1–C19": 2.43, "C15–C19": 1.5, "Hf1–C20": 2.58, "C19–C20": 1.45, "C20–C22": 1.51, "Hf1–C24": 2.57, "C22–C24": 1.52, "Hf1–C26": 2.38, "C19–C26": 1.41, "C24–C26": 1.46, "Hf1–N28": 2.44}, "bader_charge_e": -0.81, "bader_charges_e": {"Hf1": 1.74, "C2": 0.04, "C6": -0.14, "C7": -0.11, "C9": -0.14, "C11": -0.34, "C13": -0.39, "C15": 0.04, "C19": -0.17, "C20": -0.28, "C22": -0.37, "C24": -0.37, "C26": -0.18, "N28": -1.12}, "work_function_eV": {"clean": 2.87, "with_it": 2.52}, "d_band_centre_of_the_bonded_atoms_when_clean_eV": 1.44, "largest_move_of_a_slab_atom_Å": 0.28, "wavenumbers_cm-1": "48 62 71 96 109 127 135 146 153 162 183 187 202 206 217 234 238 257 267 294 295 324 355 364 387 478 532 556 565 570 596 611 622 683 707 729 752 787 798 824 832 877 885 894 910 915 925 962 967 982 999 1010 1013 1015 1041 1109 1123 1150 1183 1188 1208 1255 1278 1301 1308 1360 1361 1390 1423 1427 1436 1441 1455 1462 1570 1600 2520 2813 2909 2914 2947 2954 2977 2985 2990 3000 3010 3101 3119 3133 3214 3336 3391", "poses_and_their_eV_above_it_on_the_structures_mesh": [["Hf to 4 Hf and 1 N; C to 1 Hf (×2); H to 1 Hf; C to 2 Hf", 0.0], ["C to 1 Hf (×4)", 0.4]], "structure_Å": "Hf1 0.00 0.00 2.42; C2 2.37 2.15 3.94; H3 2.71 1.63 4.85; H4 3.01 1.84 3.10; H5 2.54 3.23 4.09; C6 0.93 1.90 3.65; C7 -0.08 1.43 4.55; H8 0.11 1.02 5.54; C9 -1.33 1.52 3.93; H10 -2.28 1.23 4.38; C11 -1.18 2.06 2.60; H12 -1.96 2.67 2.13; C13 0.28 2.35 2.43; H14 0.62 3.30 1.97; C15 -0.27 -2.26 5.05; H16 -1.28 -2.61 4.78; H17 -0.38 -1.44 5.77; H18 0.20 -3.11 5.58; C19 0.55 -1.87 3.86; C20 0.56 -2.52 2.56; H21 -0.09 -3.38 2.38; C22 1.96 -2.45 1.98; H23 2.66 -3.28 2.34; C24 2.33 -1.09 2.56; H25 3.34 -0.68 2.49; C26 1.64 -0.97 3.84; H27 2.00 -0.40 4.70; N28 -2.18 -1.04 2.81; H29 -2.50 -0.87 3.77; H30 -2.14 -2.06 2.70; H31 -2.91 -0.71 2.16; Hf(s) -2.08 1.40 -0.07; Hf(s) -1.28 -1.79 -0.12; Hf(s) 1.85 -1.06 0.12; Hf(s) 1.06 2.14 -0.02; N(s) -0.12 0.17 0.03; Hf(s) 2.57 -3.99 -0.02"}, "doubts": ["Some of these results are doubtful; see the notes after them."], "notes_on_the_results": {"doubts": ["In DFT 2 of its 4 starts didn't stay whole, and the lowest of those became Hf(MeCp)2* + NH3*, so this minimum may be a high and short-lived one, whose energy is no guide to how strongly the face binds it."]}, "run_times": ["a search for a fragment's poses with the learned potential PET-MAD (151 atoms): 2,082 s on 16 vCPUs (Intel Xeon).", "relaxations with a learned potential, and not DFT (151 atoms): 52 s on one shared H100.", "rev-vdW-DF2 relaxation of a slab, 5 runs (120 to 151 atoms): 125 to 1,967 s each on 16 vCPUs (AMD EPYC, Intel Xeon).", "a run of the DFT code that needed more memory, 2 runs (120 to 151 atoms): 345 to 850 s each on 16 vCPUs (AMD EPYC, Intel Xeon).", "rev-vdW-DF2 single point on a slab, with a search for lower electronic states, 2 runs (120 to 151 atoms): 1,102 to 1,196 s each on 32 vCPUs (AMD EPYC, Intel Xeon).", "r²SCAN+rVV10 single point on a slab, with a search for lower electronic states, 2 runs (120 to 151 atoms): 585 to 994 s each on 16 vCPUs (AMD EPYC, Intel Xeon).", "optB88-vdW single point on a slab, with a search for lower electronic states, 2 runs (120 to 151 atoms): 254 to 323 s each on 16 vCPUs (AMD EPYC, Intel Xeon).", "RPBE single point on a slab, with a search for lower electronic states, 2 runs (120 to 151 atoms): 226 to 246 s each on 16 vCPUs (AMD EPYC, Intel Xeon).", "rev-vdW-DF2 single point on a slab, with a search for lower electronic states (120 atoms): 122 s on 16 vCPUs (AMD EPYC).", "rev-vdW-DF2 force constants of an adsorbate by finite differences in the DFT code, 6 runs (151 atoms): 1,301 to 2,279 s each on 16 vCPUs (AMD EPYC)."]}